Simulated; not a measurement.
{"formula": "Zn3Sn", "space_group": "P-1", "property": "orbital make-up of the electronic states", "method": {"name": "r²SCAN, with Löwdin's projections of the states", "program": "our DFT code", "known_error": "In our tests on 61 crystals, our DFT code and VASP agreed within 0.05 eV on a centre and 1 point on a share nine times in ten, but another choice of orbitals often changes a share by 10 to 60% of itself, and typically moves a centre by 0.1 eV, or by 0.3 for an early metal's d and 0.7 for a metal's p."}, "notes": ["Our DFT code projects the states on free atoms' orbitals, made orthogonal by Löwdin's method, and our own script averages over energy, so counts and shares are approximate.", "A shell's centre is the mean energy of the middle 80% of its filled states, over all its element's atoms, and its marks are the means around their 10% and 90% points. Its count includes its share of the bonds, so a formally empty shell has one too.", "In our tests against measurement (in arXiv:1505.05245 and arXiv:2007.11150), r²SCAN put the d states of Zn and Cd 1.6 to 3.2 eV too high.", "Energies are from the Fermi level, and states are counted down to −17 eV. A shell may have gaps between its marks, so its centre is a mean and needn't be a level. Weight in a distant band can pull a mark far out, and the centre too.", "Densities of states are of both spins, and are converged to about 5%, except beside narrow peaks and in dips. Those at the Fermi level are averaged over about 0.1 eV, so beside a steep edge they take in its tail.", "These states are calculated without spin–orbit coupling, which would split Sn 5p.", "The remaining notes are on the crystal's structure and ground state.", "r²SCAN puts grey tin, the reference for Sn, about 0.1 eV per atom too far below white tin, the metal (against the real difference in Mehl et al., arXiv:2010.07168). So a metal's formation energy can be about 0.1 eV too high for each Sn atom, as our fit to measured intermetallics also finds, with a wide scatter. That changes its energy above the hull only where elemental Sn is a competing phase."], "caution": "Some of these results are doubtful; see the notes after them.", "values": {"filled_shells": {"Zn 3d": {"electrons_per_atom": 10.0, "centre_eV": -7.86, "lower_mark_eV": -8.5, "upper_mark_eV": -7.4}, "Sn 5s": {"electrons_per_atom": 1.8, "centre_eV": -7.27, "lower_mark_eV": -10.0, "upper_mark_eV": -2.7}, "Sn 5p": {"electrons_per_atom": 3.4, "centre_eV": -3.06, "lower_mark_eV": -7.4, "upper_mark_eV": -0.8}}, "states_at_the_fermi_level_per_eV_per_atom": 0.25, "mean_states_per_eV_per_atom_in_ranges_from_the_fermi_level": {"−1.5 to 0 eV": 0.31, "−0.3 to 0 eV": 0.24, "0 to 0.3 eV": 0.26, "0 to 1.5 eV": 0.28}, "shares_at_the_fermi_level_percent": {"Sn 5p": 38, "Sn 5s": 5, "Zn 3d": 2, "the rest": 55}, "states_at_the_fermi_level_per_eV_per_atom_of_its_element": {"Zn 3d": 0.007, "Sn 5s": 0.048, "Sn 5p": 0.38}}, "structure": {"cell": {"a": 4.467, "b": 5.061, "c": 7.079, "alpha": 92.93, "beta": 104.86, "gamma": 91.79}, "sites": [["Zn", "2i", 0.1333, 0.1424, 0.1653], ["Zn", "2i", 0.3728, 0.1426, 0.8582], ["Zn", "2i", 0.3333, 0.6316, 0.7665], ["Sn", "2i", 0.2224, 0.6675, 0.3566]], "relaxed_in": "r²SCAN", "starting_structure": "a calculated one from the Alexandria database"}, "ground_state": {"method": "r²SCAN", "program": "our DFT code", "energy_above_hull_meV_per_atom": 78, "magnetic_order": "none"}, "notes_on_the_results": {"notes": ["Within 1.5 eV of the Fermi level the density of states, per eV and atom and averaged over about 0.1 eV, is highest (0.40) at −1.30 eV. Within 1.5 eV of the Fermi level it is lowest (0.23) at +0.60 eV.", "The rest of the states lies in shells that aren't named, such as most elements' outer s, or in no orbital, as between the atoms. At the Fermi level it is so large that the named shells are a poor description. Most metals' empty p shells aren't projected on, so their neighbours' counts and shares take in part of that weight.", "The remaining notes are on the crystal's structure and ground state.", "The crystal's relaxation moved far from the starting structure."]}, "run_times": {"this_property": ["Our DFT code, r²SCAN single point with density of states (8 atoms, 280 k-points, 1,950-point k-mesh for the density of states): 47 s on 16 vCPUs (AMD EPYC)."]}}